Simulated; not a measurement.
{"formula": "C7H10N2", "space_group": "P2_1/c", "property": "point defect", "of": {"defect": "H vacancy", "site_is_one_of": [["H", "4e", 0.0128, 0.1514, 0.2725], ["H", "4e", 0.0668, 0.5631, 0.5649], ["H", "4e", 0.0918, 0.1404, 0.4708], ["H", "4e", 0.1188, 0.1848, 0.8219], ["H", "4e", 0.2141, 0.7507, 0.4128], ["H", "4e", 0.2768, 0.2417, 0.4961], ["H", "4e", 0.42, 0.7313, 0.5022], ["H", "4e", 0.4022, 0.1302, 0.5095], ["H", "4e", 0.4397, 0.0987, 0.8167], ["H", "4e", 0.4671, 0.5905, 0.208]]}, "method": {"name": "HSE06 supercell at one k-point, with the atoms held where r²SCAN+rVV10 left them after a search in PBEsol, and corrected for its size", "program": "VASP 6.6.1, with our DFT code for the band gap and the permittivities, and pydefect 0.10.1 for the correction"}, "notes": ["Only the nearest neighbours are listed, so longer bonds may be left out.", "The study in r²SCAN has these doubts, which the hybrid hasn't tested. A second hole may bond the N that has lost its H to a neighbouring anion, and the search began from few such forms, if any. In our runs in r²SCAN, over fifteen H vacancies on O or N relaxed to such a bond, and most of those were positive up to 1 or 2 eV above the valence-band top. So here a stable positive charge may be missing, or its level too low.", "The remaining notes are on the crystal's structure and ground state.", "In a crystal of molecules, the gap in r²SCAN+rVV10 was typically 35 to 45% narrower than by G₀W₀ in our tests."], "caution": "Some of these results are doubtful; see the notes after them.", "values": {"host_band_gap_eV": 4.3, "stable_charges": [0, -1], "further_charges_may_be_stable": true, "transition_levels": [{"charges": "0/-1", "above_valence_band_eV": 1.9, "below_conduction_band_eV": 2.4}]}, "structure": {"cell": {"a": 11.506, "b": 7.467, "c": 7.603, "beta": 89.79}, "sites": [["C", "4e", 0.0984, 0.1721, 0.3302], ["C", "4e", 0.1572, 0.5563, 0.6036], ["C", "4e", 0.1883, 0.0594, 0.2398], ["C", "4e", 0.2391, 0.6629, 0.5196], ["C", "4e", 0.3046, 0.0664, 0.2939], ["C", "4e", 0.3546, 0.6537, 0.5717], ["C", "4e", 0.3886, 0.5401, 0.7077], ["H", "4e", 0.0128, 0.1514, 0.2725], ["H", "4e", 0.0668, 0.5631, 0.5649], ["H", "4e", 0.0918, 0.1404, 0.4708], ["H", "4e", 0.1188, 0.1848, 0.8219], ["H", "4e", 0.2141, 0.7507, 0.4128], ["H", "4e", 0.2768, 0.2417, 0.4961], ["H", "4e", 0.42, 0.7313, 0.5022], ["H", "4e", 0.4022, 0.1302, 0.5095], ["H", "4e", 0.4397, 0.0987, 0.8167], ["H", "4e", 0.4671, 0.5905, 0.208], ["N", "4e", 0.3414, 0.1824, 0.4266], ["N", "4e", 0.504, 0.5351, 0.7665]], "relaxed_in": "r²SCAN+rVV10", "starting_structure": "a measured one from the Crystallography Open Database"}, "ground_state": {"method": "r²SCAN+rVV10", "program": "our DFT code", "energy_above_hull_meV_per_atom": 105, "magnetic_order": "none"}, "notes_on_the_results": {"notes": ["Charges from +3 to −1 were calculated, in a supercell of 152 atoms whose images lie 10.7 Å apart. There, at one mean-value k-point, away from Γ, VASP relaxed eleven defect structures with PBEsol, and then, with r²SCAN+rVV10, the best at each charge that the defect held. A relaxation stops, often at its first step in the second functional, once it is predicted to gain under 4 meV more in the first or 8 meV in the second, and that gain is counted. One that runs out of steps may have up to 50 meV left. The size correction (after Kumagai and Oba) uses a static permittivity of 2.9 to 3.8 by axis. Of the ten sites that H has, only three were calculated.", "VASP then ran HSE06 on three of the defect's structures and on the perfect cell, with the atoms held. Those are the states that were stable in r²SCAN or might become so, and the hybrid hasn't tested any other charge. The valence-band top is the perfect cell's highest level, moved by r²SCAN's step from its k-point to the true top, and the gap of 4.3 eV is HSE06's by our DFT code.", "As the Fermi level rises through the gap, the defect's charge goes from 0 to −1. (0/−1) lies 1.90 eV above the valence-band top and 2.40 eV below the conduction-band bottom. No positive state was found to be stable in the gap (though the crossing (+1/0) lies only 0.30 eV inside the valence band).", "Counting from the valence-band top, the study from r²SCAN+rVV10's energies, in the same gap, has (0/−1) at 1.89 eV.", "At a charge of 0, with one unpaired electron and 36% of the atoms' spin on one N, its nearest N (at first 1.02 Å away) moves about 0.15 Å outwards. At a charge of −1, one H atom nearby moves 1.3 Å, to lie between two empty sites, and then has 1 N at 1.04 Å.", "At a charge of +1, HSE06 leaves a force of 1.2 eV/Å, net of any in the perfect cell, on an atom of a localised state that misses being stable by 0.30 eV, so that state might gain up to some tenths of an eV by relaxing.", "It didn't settle on every site, so a lower one may have been missed.", "HSE06 often makes so wide a gap too narrow, by a few tenths of an eV or, in the widest, by over 2 eV, so levels may lie further from one edge or both than is given, and one just inside the true gap may be missed.", "The remaining notes are on the crystal's structure and ground state.", "Its volume ends 8% smaller than in the measured structure from which it began. The calculation leaves out thermal and zero-point expansion."], "on_the_method": {"known_error": "This sort of defect wasn't checked systematically, but donors' levels deeper than 0.1 eV were 0.3 eV from measured ones on average, and anion vacancies' 0.5 eV."}}, "run_times": {"this_property": ["Our DFT code, r²SCAN single point, 2 runs (76 atoms): 11 s (18 k-points) and 16 s (75 k-points) on 16 vCPUs.", "Our DFT code, r²SCAN single point with band energies, 3 runs (76 atoms): from 22 s (32 k-points, bands at 4 k-points) to 40 s (18 k-points, bands at 67 k-points) on 16 vCPUs (Intel Xeon), summing to 86 s.", "Our DFT code, HSE06 single point with band energies (76 atoms, 8 k-points, bands at 2 k-points): 3.9 min on 16 vCPUs (Intel Xeon).", "Our DFT code, r²SCAN DFPT Γ-point phonons, permittivity and Born charges with their ground state (76 atoms, 18 k-points, further k-points of its own for the field's response): 2.0 min on 16 vCPUs (AMD EPYC).", "pydefect, finite-size charge corrections, 11 runs: 2 to 3 s each on 4 vCPUs (Intel Xeon), summing to 27 s.", "Its runs, timed or not, include those on the perfect crystal, and the semilocal search for the defect's structures."]}}